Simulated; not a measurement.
{"property": "binding energies and charge levels of a defect pair", "host": "monoclinic ZrO₂", "formula": "ZrO2", "space_group": "P2_1/c", "defect": "Cl on a site of O next to La on a site of Zr", "symbol": "Cl_O–La_Zr", "method": "The defects' values and the gaps are calculated by DFT, and not measured. The main ones are the hybrid HSE06's, with PBE0's and r²SCAN's beside them where those were obtained. The program is the DFT code, a plane-wave PAW code, at 420 eV, with one mean-value k-point in each supercell. In every functional the cell is held at r²SCAN's lattice, and the host's sites and the distances between them are r²SCAN's. At each charge r²SCAN relaxed many starts in the small cell (sites, bonds made or broken, spins and random moves), and the best of those in the main cell. HSE06 then relaxed the best few at the charges that might be stable, with further starts where a carrier might settle on one atom. PBE0, whose gap is wider, relaxed HSE06's lowest states again. Charged cells have Kumagai and Oba's correction (Phys. Rev. B 89, 195205), by our own code, with the static permittivity. Band edges are the perfect crystal's in the same functional, a hybrid's from a coarse mesh plus r²SCAN's change to a fine one, and they aren't shifted to the measured gap. As a check of the size, r²SCAN's lowest structures were relaxed again in the large cell. There is no spin–orbit coupling, dispersion term or vibrational energy. Each run's spin is collinear and fixed. Open shells with no net spin were tried only on dangling bonds in a covalent crystal, or where some moments had turned over by themselves. Holes on separate anions were mostly tried only with parallel spins, so their net spin is undecided.", "known_error": "Against 60 measured levels of pairs, most of them in Si and none a deep one in an oxide, this method's HSE06 missed by 0.09 eV on average and by at most 0.42, so close levels or spins may be in the wrong order, and 14 of the 60 came out metastable or at or beyond a band's edge. Against 18 measured binding energies HSE06 missed by 0.21 eV on average and by at most 0.74, nearly always binding too strongly. Other functionals' values weren't checked against measurements. Levels in wide-gap oxides and nitrides are probably less sure, since they move with the share of exact exchange. The large cell moved about 95% of r²SCAN's levels and bindings by 0.09 eV or less, though it tends to move a layered host's further. Searching 61 defects again, with three times the random moves, found a lower state in HSE06 for 5 of them, by 0.2 to 0.5 eV, and at 7 of 183 stable charges.", "definitions": "The two parts are nearest neighbours of their kinds of site, and an interstitial lies beside its partner or on an atom beside it. A binding energy is the separate parts' energy less the pair's, so it's positive where they attract. At a fixed charge the parts share it in the cheapest way that their counted states allow, which may leave a hole (h⁺) or an electron (e⁻) to the crystal. At a given Fermi level each has its own stable charge, and electrons come and go at that level. A neutral defect is the lowest of its neutral state and its charged ones with their carriers given to the crystal, at the band's edge or self-trapped. Each charge has the lowest sites, shape and spin that were found for it, so a level may join states on unlike sites. Levels are thermodynamic. Stable charges, structures and unlabelled values are HSE06's. A level at or just beyond an edge is of a localised state, and may lie inside the real gap, above all where HSE06's is too narrow. Another functional's values are for the same charges, from its own valence band, and may lie outside its own gap. They're left out where no such state was obtained in it, or its lowest isn't counted. A state isn't counted if a carrier has over 30% of its weight spread on the far half of the atoms, so shallow, hydrogen-like levels are missing, and such a donor or acceptor shows as charged across the gap. Nor is one in which the host breaks down at an extreme charge, by joining its anions with more holes than the parts bring or by further atoms leaving their sites, though most that have a milder charge's shape do count, as do most pairs with v_O at +2. Such states weren't searched in full. A state's energy is its cell's less the perfect cell's, with its electrons exchanged at the valence band's top and no reservoir for its atoms. Its nearest atoms are in Å from its middle. An atom's moment is the spin in its share of the cell, which can be a neighbour's dangling bond's. A small v is a vacancy.", "notes_with_values_in_HSE06_unless_they_name_another_method": ["Some of these results are doubtful; see the notes after them."], "band_gap_eV": {"HSE06": 5.21, "PBE0": 5.97, "r2SCAN": 4.16}, "binding_energies": {"at_fixed_charge": [{"reaction": "Cl_O(+3) + La_Zr(+1) → Cl_O–La_Zr(+4)", "doubt": "Undecided, since in HSE06 it would move by -1.5 eV with the rearranged states that aren't counted.", "binding_eV": {"HSE06": 0.9, "PBE0": 0.9, "r2SCAN": 0.65, "r2SCAN_in_the_large_cell": 0.69}}, {"reaction": "Cl_O(+2) + La_Zr(0) → Cl_O–La_Zr(+2)", "doubt": "Undecided, since in HSE06 it would move by -0.9 eV with the rearranged states that aren't counted.", "binding_eV": {"HSE06": 0.98, "PBE0": 0.97, "r2SCAN": 0.7, "r2SCAN_in_the_large_cell": 0.75}}, {"reaction": "Cl_O(+1) + La_Zr(-1) → Cl_O–La_Zr(0)", "binding_eV": {"HSE06": 0.66, "PBE0": 0.66, "r2SCAN": 0.67, "r2SCAN_in_the_large_cell": 0.71}}, {"reaction": "Cl_O(0) + La_Zr(-1) → Cl_O–La_Zr(-1)", "binding_eV": {"HSE06": 0.61, "PBE0": 0.62, "r2SCAN": 0.6, "r2SCAN_in_the_large_cell": 0.64}}], "by_fermi_level_in_HSE06": [{"fermi_level": "the host's own trapped hole's", "reaction": "Cl_O(+3) + La_Zr(+2) + e⁻ → Cl_O–La_Zr(+4)", "doubt": "Undecided, since in HSE06 it would move by -1.4 eV with the rearranged states that aren't counted.", "binding_eV": {"HSE06": 0.8}}, {"fermi_level": "mid-gap", "reaction": "Cl_O(+1) + La_Zr(-1) → Cl_O–La_Zr(0)", "binding_eV": {"HSE06": 0.66}}, {"fermi_level": "the conduction band's bottom", "reaction": "Cl_O(-1) + La_Zr(-1) → Cl_O–La_Zr(-1) + e⁻", "binding_eV": {"HSE06": 0.5}}], "between_neutral_defects_in_HSE06": {"binding_eV": {"HSE06": 4.78}, "with_their_carriers_in_the_crystal": []}}, "stable_charges_in_HSE06": [4, 2, 0, -1], "charge_transition_levels": [{"transition": "(+4/+2)", "above_valence_band_eV": {"HSE06": 0.5, "PBE0": 0.89, "r2SCAN": -0.16, "r2SCAN_in_the_large_cell": -0.15}, "below_conduction_band_in_HSE06_eV": 4.7}, {"transition": "(+2/0)", "above_valence_band_eV": {"HSE06": 0.72, "PBE0": 1.09, "r2SCAN": -0.01, "r2SCAN_in_the_large_cell": 0.01}, "below_conduction_band_in_HSE06_eV": 4.49}, {"transition": "(0/-1)", "above_valence_band_eV": {"HSE06": 4.9, "PBE0": 5.31, "r2SCAN": 4.11, "r2SCAN_in_the_large_cell": 4.11}, "below_conduction_band_in_HSE06_eV": 0.3}], "levels_of_metastable_charges_between": [{"transition": "(+4/+3)", "above_valence_band_eV": {"HSE06": 0.71, "r2SCAN": -0.06}, "below_conduction_band_in_HSE06_eV": 4.5}, {"transition": "(+3/+2)", "above_valence_band_eV": {"HSE06": 0.3, "r2SCAN": -0.25}, "below_conduction_band_in_HSE06_eV": 4.91}, {"transition": "(+2/+1)", "above_valence_band_eV": {"HSE06": 0.79, "r2SCAN": -0.06}, "below_conduction_band_in_HSE06_eV": 4.42}, {"transition": "(+1/0)", "above_valence_band_eV": {"HSE06": 0.64, "r2SCAN": 0.03}, "below_conduction_band_in_HSE06_eV": 4.56}], "parts_alone": {"Cl_O": {"stable_charges_in_HSE06": [3, 1, 0, -1], "charge_transition_levels": [{"transition": "(+3/+1)", "above_valence_band_eV": {"HSE06": 0.55, "PBE0": 0.93, "r2SCAN": -0.18, "r2SCAN_in_the_large_cell": -0.17}, "below_conduction_band_in_HSE06_eV": 4.65}, {"transition": "(+1/0)", "above_valence_band_eV": {"HSE06": 4.86, "PBE0": 5.26, "r2SCAN": 4.05, "r2SCAN_in_the_large_cell": 4.04}, "below_conduction_band_in_HSE06_eV": 0.35}, {"transition": "(0/-1)", "above_valence_band_eV": {"HSE06": 5.1, "PBE0": 5.52, "r2SCAN": 4.22, "r2SCAN_in_the_large_cell": 4.22}, "below_conduction_band_in_HSE06_eV": 0.11}], "levels_of_metastable_charges_between": [{"transition": "(+3/+2)", "above_valence_band_eV": {"HSE06": 0.73, "PBE0": 1.1, "r2SCAN": -0.15, "r2SCAN_in_the_large_cell": -0.14}, "below_conduction_band_in_HSE06_eV": 4.48}, {"transition": "(+2/+1)", "above_valence_band_eV": {"HSE06": 0.37, "PBE0": 0.75, "r2SCAN": -0.22, "r2SCAN_in_the_large_cell": -0.21}, "below_conduction_band_in_HSE06_eV": 4.83}]}, "La_Zr": {"stable_charges_in_HSE06": [2, 1, 0, -1], "charge_transition_levels": [{"transition": "(+2/+1)", "above_valence_band_eV": {"HSE06": 0.28, "PBE0": 0.66}, "below_conduction_band_in_HSE06_eV": 4.93}, {"transition": "(+1/0)", "above_valence_band_eV": {"HSE06": 0.36, "PBE0": 0.74, "r2SCAN": -0.12, "r2SCAN_in_the_large_cell": -0.11}, "below_conduction_band_in_HSE06_eV": 4.85}, {"transition": "(0/-1)", "above_valence_band_eV": {"HSE06": 0.73, "PBE0": 1.11, "r2SCAN": 0.16, "r2SCAN_in_the_large_cell": 0.18}, "below_conduction_band_in_HSE06_eV": 4.47}]}}, "states": [{"method": "HSE06", "charge": 4, "stable_for_fermi_levels_eV": [0.0, 0.5], "net_spin_μB": 0, "structure": "One Cl lies between the sites, with 4 O at 1.66 to 2.16 Å, 3 Zr at 2.58 to 3.03 Å and 1 La at 3.18 Å. One La lies 0.31 Å from a 7-fold site of Zr, with 7 O at 2.22 to 2.92 Å and 1 Cl at 3.18 Å. A 3-fold site of O is empty, 3.63 Å from the Cl and 1.85 Å from the La. Those two atoms are 3.18 Å apart.", "energy_eV": {"HSE06": -2581.518}, "of_which_Kumagai_Oba_correction_eV": 1.772, "nearest_atoms": ["Cl -0.23 -2.03 -0.79", "La 0.92 0.59 0.59", "O -0.20 -2.85 -2.23", "O 0.04 -0.53 -1.47", "O -0.67 -3.79 0.17", "O -0.32 -1.23 1.21", "O 1.90 1.97 2.02", "O -0.93 1.96 2.40", "O -2.78 1.94 -0.63", "Zr -2.03 3.16 1.00", "O 2.27 2.03 -0.74", "O 2.15 -0.73 2.16", "Zr -1.68 0.78 -1.91", "O 2.63 -0.79 -0.63", "O -0.23 2.12 -2.21", "Zr 1.86 -1.85 -2.29", "Zr -2.07 -2.30 1.02", "O -2.57 -0.72 -0.49", "O -0.15 3.94 1.10", "O 2.23 -3.36 -0.80"]}, {"method": "HSE06", "charge": 3, "stable_for_fermi_levels_eV": null, "net_spin_μB": 1, "structure": "One Cl lies between the sites, with 2 O at 1.75 to 1.99 Å, 4 Zr at 2.55 to 3.17 Å and 1 La at 3.07 Å. One La lies on a 7-fold site of Zr, with 7 O at 2.23 to 3.19 Å and 1 Cl at 3.07 Å. A 3-fold site of O is empty, 1.84 Å from the Cl and 1.98 Å from the La. Those two atoms are 3.07 Å apart. Its largest moments, in μB, are 0.74 on O and 0.13 on Cl.", "energy_eV": {"HSE06": -2580.808}, "of_which_Kumagai_Oba_correction_eV": 1.112}, {"method": "HSE06", "charge": 2, "stable_for_fermi_levels_eV": [0.5, 0.72], "net_spin_μB": 0, "structure": "One La lies on a 7-fold site of Zr, with 6 O at 2.23 to 2.49 Å and 1 Cl at 2.81 Å. One Cl lies between the sites, with 2 O at 1.69 to 2.17 Å, 3 Zr at 2.54 to 3.27 Å and 1 La at 2.81 Å. A 3-fold site of O is empty, 2.22 Å from the La and 1.70 Å from the Cl. Those two atoms are 2.81 Å apart.", "energy_eV": {"HSE06": -2580.508}, "of_which_Kumagai_Oba_correction_eV": 0.605, "nearest_atoms": ["La 0.78 -1.38 0.12", "Cl -0.39 0.98 -0.86", "O -0.15 -0.34 -1.89", "O -0.95 2.97 -0.21", "O 1.65 -2.80 1.61", "O -1.28 -2.14 -0.28", "O 2.01 -2.80 -1.23", "Zr 0.43 1.15 2.80", "O 1.82 0.01 1.75", "Zr -2.46 1.56 0.48", "O -1.38 2.04 2.22", "O 2.39 0.07 -1.09", "O -0.39 2.31 -3.05", "Zr 1.39 1.17 -2.74", "O -0.78 -0.45 3.24", "O -2.93 0.00 -0.95", "O 1.94 2.63 -1.23", "O 1.42 2.60 1.42"], "next_state_found": {"method": "HSE06", "higher_by_eV": {"HSE06": 0.05}, "net_spin_μB": 0, "structure": "One Cl lies between the sites, with 2 O at 1.72 to 2.10 Å, 4 Zr at 2.52 to 3.27 Å and 1 La at 2.93 Å. One La lies on a 7-fold site of Zr, with 7 O at 2.23 to 3.23 Å and 1 Cl at 2.93 Å. A 3-fold site of O is empty, 1.65 Å from the Cl and 2.01 Å from the La. Those two atoms are 2.93 Å apart."}}, {"method": "HSE06", "charge": 1, "stable_for_fermi_levels_eV": null, "net_spin_μB": 1, "structure": "One Cl lies 0.98 Å from a 3-fold site of O, with 8 O at 2.35 to 3.00 Å, 3 Zr at 2.49 to 2.97 Å and 1 La at 2.84 Å. One La lies on a 7-fold site of Zr, with 6 O at 2.26 to 2.46 Å and 1 Cl at 2.84 Å. Those two atoms are 2.84 Å apart. Its largest moments, in μB, are 0.76 on O and 0.15 on Cl.", "energy_eV": {"HSE06": -2579.72}, "of_which_Kumagai_Oba_correction_eV": 0.21}, {"method": "HSE06", "charge": 0, "stable_for_fermi_levels_eV": [0.72, 4.9], "net_spin_μB": 0, "structure": "One Cl lies 0.80 Å from a 3-fold site of O, with 2 Zr at 2.45 to 2.48 Å, 9 O at 2.60 to 3.02 Å and 1 La at 2.77 Å. One La lies on a 7-fold site of Zr, with 6 O at 2.25 to 2.48 Å and 1 Cl at 2.77 Å. Those two atoms are 2.77 Å apart.", "energy_eV": {"HSE06": -2579.077}, "of_which_Kumagai_Oba_correction_eV": 0, "nearest_atoms": ["Cl -0.25 0.20 -1.35", "La 0.25 -0.20 1.35", "O -0.92 1.62 1.98", "O -1.71 -1.23 0.82", "O 1.12 -1.72 2.80", "O 1.51 1.03 3.00", "O 1.53 -1.78 -0.02", "Zr 0.95 2.34 -1.50", "Zr -2.53 -0.69 -1.00", "O 1.92 1.18 0.14", "O -1.17 -2.21 -1.63", "O 0.16 1.69 -3.53", "O -2.90 0.91 -2.38", "O 2.38 1.01 -2.44", "O 1.85 -1.54 -2.63", "O -0.94 3.12 -1.65"]}, {"method": "HSE06", "charge": -1, "stable_for_fermi_levels_eV": [4.9, 5.2], "net_spin_μB": 1, "structure": "One Cl lies 0.82 Å from a 3-fold site of O, with 2 Zr at 2.46 to 2.49 Å, 9 O at 2.60 to 3.02 Å and 1 La at 2.78 Å. One La lies on a 7-fold site of Zr, with 6 O at 2.25 to 2.47 Å and 1 Cl at 2.78 Å. Those two atoms are 2.78 Å apart. Its largest moments, in μB, are 0.39 on Zr.", "energy_eV": {"HSE06": -2574.174}, "of_which_Kumagai_Oba_correction_eV": -0.076, "nearest_atoms": ["Cl -0.26 0.19 -1.35", "La 0.26 -0.19 1.35", "O -0.90 1.63 2.00", "O -1.68 -1.26 0.84", "O 1.13 -1.71 2.81", "O 1.52 1.04 3.01", "O 1.55 -1.77 -0.01", "Zr 0.96 2.33 -1.47", "O 1.93 1.19 0.16", "Zr -2.53 -0.74 -0.95", "O -1.10 -2.25 -1.65", "O 0.18 1.70 -3.52", "O -2.89 0.94 -2.38", "O 2.40 1.02 -2.42"], "next_state_found": {"method": "HSE06", "higher_by_eV": {"HSE06": 0.27}, "net_spin_μB": 1, "structure": "One Cl lies 0.80 Å from a 3-fold site of O, with 3 Zr at 2.45 to 3.06 Å, 8 O at 2.61 to 3.04 Å and 1 La at 2.76 Å. One La lies on a 7-fold site of Zr, with 6 O at 2.25 to 2.48 Å and 1 Cl at 2.76 Å. Those two atoms are 2.76 Å apart. Its largest moments, in μB, are 0.46 on Zr."}}, {"method": "HSE06", "charge": -2, "stable_for_fermi_levels_eV": null, "net_spin_μB": 0, "structure": "One Cl lies 0.81 Å from a 3-fold site of O, with 3 Zr at 2.47 to 3.06 Å, 8 O at 2.60 to 3.03 Å and 1 La at 2.78 Å. One La lies on a 7-fold site of Zr, with 6 O at 2.25 to 2.47 Å and 1 Cl at 2.78 Å. Those two atoms are 2.78 Å apart.", "energy_eV": {"HSE06": -2568.971}, "of_which_Kumagai_Oba_correction_eV": -0.028}, {"method": "HSE06", "charge": -3, "stable_for_fermi_levels_eV": null, "net_spin_μB": 1, "structure": "One Cl lies 0.93 Å from a 3-fold site of O, with 3 Zr at 2.42 to 3.01 Å, 6 O at 2.60 to 3.01 Å and 1 La at 2.70 Å. One La lies on a 7-fold site of Zr, with 6 O at 2.29 to 2.46 Å and 1 Cl at 2.70 Å. Those two atoms are 2.70 Å apart. Its largest moments, in μB, are 0.32 on Zr and 0.23 on Zr.", "energy_eV": {"HSE06": -2563.44}, "of_which_Kumagai_Oba_correction_eV": 0.137}, {"method": "HSE06", "charge": -4, "stable_for_fermi_levels_eV": null, "net_spin_μB": 0, "structure": "One Cl lies 0.90 Å from a 3-fold site of O, with 3 Zr at 2.42 to 3.05 Å, 6 O at 2.60 to 3.00 Å and 1 La at 2.69 Å. One La lies on a 7-fold site of Zr, with 6 O at 2.28 to 2.47 Å and 1 Cl at 2.69 Å. Those two atoms are 2.69 Å apart.", "energy_eV": {"HSE06": -2557.921}, "of_which_Kumagai_Oba_correction_eV": 0.433}], "search": {"charges_tried": [-4, -3, -2, -1, 0, 1, 2, 3, 4, 5, 6], "r2SCAN_relaxations_in_the_small_cell": 626, "r2SCAN_relaxations_in_the_main_cell": 62, "HSE06_relaxations": 30}, "host_crystal": {"lattice": "relaxed in r²SCAN", "primitive_cell_Å": ["5.1540 0.0000 -0.0098", "0.0000 5.2256 0.0000", "-0.8618 0.0000 5.2606"], "atoms_Å": ["Zr 0.9036 0.2201 1.5249", "Zr 3.3885 5.0055 3.7259", "Zr 3.8195 2.8328 1.0956", "Zr 0.4727 2.3927 4.1552", "O -0.1904 3.8812 2.7459", "O 4.4826 1.3444 2.5049", "O 4.0516 1.2684 5.1352", "O 0.2405 3.9572 0.1156", "O 1.6574 0.8734 3.4432", "O 2.6348 4.3522 1.8076", "O 2.2039 3.4861 4.4379", "O 2.0883 1.7394 0.8129"], "static_permittivity_in_r2SCAN_xx_yy_zz": [22.5, 21.0, 16.8], "supercells": {"small": {"atoms": 72, "nearest_image_Å": 9.6}, "main": {"atoms": 144, "nearest_image_Å": 12.5, "matrix": [[-1, -2, -1], [1, -2, 1], [-2, 1, 1]], "k_point": [0.23, -0.23, 0.208]}, "large": {"atoms": 288, "nearest_image_Å": 16}}}, "notes_on_the_results": {"notes_with_values_in_HSE06_unless_they_name_another_method": ["Cl_O(+3) has a state in which atoms of the host have joined or left their sites, which isn't counted, whether the host or a guest holds the further holes. It would lie under the less positive charges for a Fermi level below 0.82 eV. The state that is given lies 0.54 eV above it.", "Cl_O(+5) has a state in which atoms of the host have joined or left their sites, which isn't counted, whether the host or a guest holds the further holes. It would lie under the less positive charges for a Fermi level below 0.39 eV.", "La_Zr(+1) has a state in which atoms of the host have joined or left their sites to take the further holes, which isn't counted. It would lie under the less positive charges for a Fermi level below 1.02 eV. The state that is given lies 0.96 eV above it.", "La_Zr(+2) has a state in which atoms of the host have joined or left their sites to take the further holes, which isn't counted. It would lie under the less positive charges for a Fermi level below 0.73 eV. The state that is given lies 0.82 eV above it.", "In HSE06 the host traps a hole by itself, 0.17 eV from the band's edge, so a further one that a defect holds no more than 0.05 eV deeper isn't counted."]}, "run_times": ["search of many r²SCAN relaxations, four at a time, in the small cell, 14 runs (72 atoms): 749 to 2,140 s each on 16 vCPUs (AMD EPYC, Intel Xeon).", "r²SCAN relaxation, in the main cell, 71 runs: 39 to 462 s each on 8 vCPUs (AMD EPYC, Intel Xeon).", "HSE06 band edges, in the primitive cell (12 atoms): 15 s on 32 vCPUs (AMD EPYC).", "r²SCAN band edges, in the primitive cell, 2 runs (12 atoms): 4 to 33 s each on 32 vCPUs (AMD EPYC).", "HSE06 relaxation, in the main cell, 31 runs: 6 to 25 s each on one H100.", "r²SCAN relaxation, in the large cell, 7 runs: 4 to 14 s each on one H100.", "PBE0 relaxation, in the main cell, 7 runs: 6 to 14 s each on one H100.", "PBE0 band edges, in the primitive cell (12 atoms): 13 s on 32 vCPUs (AMD EPYC)."]}